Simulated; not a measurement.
{"formula": "Sr2YMoO6", "space_group": "C2/m", "property": "dielectric response", "method": {"name": "r²SCAN+U (U = 2.7 eV on Mo) finite displacements for the vibrations and the Born charges, by forces and Berry phases, and HSE06 perturbation theory for the electronic permittivity, at 0 K, in its magnetic order and averaged over that order's domains", "program": "dft", "known_error": "In our tests of this method on magnetic insulators in which HSE06 gave a value, most of them with a U, the electronic permittivity was typically 5% from the measured one (12 crystals, whose mean errors reached 10%), and the static one typically 7% (15, many measured at room temperature, whose mean errors reached 21%), but no tested crystal had a moment on a 4d or 5d metal."}, "notes": ["Perturbation theory here doesn't take r²SCAN with spin, so the electronic permittivity is HSE06's, on the same structure.", "The indices and the reflectance, at normal incidence, hold well below the gap and above the vibrations, and the polarisability is by Clausius and Mossotti's relation. A single permittivity is a mean over directions, and the single index and the reflectance follow from the mean electronic permittivity. The principal indices are listed lowest first, and the birefringence is their spread.", "Tensors have x along a and y in the plane of a and b, and a Born tensor is that of the atom at its site's listed position, with a row for each direction of the field. An element's sites are numbered in the structure's order.", "The listed frequencies are harmonic, at Γ and transverse, with each degenerate set given once. Stability away from Γ wasn't calculated.", "The remaining notes are on the crystal's structure and ground state.", "The gap in r²SCAN+U may be too narrow, but a U on Mo or W can also open a gap in a crystal that is really a metal.", "r²SCAN+U can choose the wrong magnetic order, or give one to a crystal that really has none.", "A U can give moments to a compound with one d electron that really has none, as it does the metal SrVO₃, and VO₂, whose ions really pair."], "caution": "Some of these results are doubtful; see the notes after them.", "structure": {"cell": {"a": 9.956, "b": 5.865, "c": 5.883, "beta": 125.62}, "sites": [["Sr", "4i", 0.2477, 0, 0.7316], ["Y", "2a", 0, 0, 0], ["Mo", "2d", 0, 0.5, 0.5], ["O", "4i", 0.2726, 0, 0.1864], ["O", "8j", 0.049, 0.2604, 0.3128]], "relaxed_in": "r²SCAN+U (U = 2.7 eV on Mo)", "starting_structure": "a calculated one, made by putting other elements into a structure from the Materials Project or the Crystallography Open Database and relaxing it with the learned potential PET-OMat"}, "values": {"static_permittivity": 33.5, "electronic_permittivity": 4.34, "ionic_permittivity": 29.2, "refractive_index": 2.08, "principal_refractive_indices": [2.077, 2.083, 2.088], "birefringence": 0.011, "reflectance_below_the_gap": 0.123, "electronic_polarisability_Å3_per_formula_unit": 17.6, "static_permittivity_tensor": [[26.6, 0, 6.0], [0, 50.7, 0], [6.0, 0, 23.3]], "electronic_permittivity_tensor": [[4.31, 0, -0.01], [0, 4.34, 0], [-0.01, 0, 4.36]], "born_charges_e": [{"site": "Sr", "mean": 2.49, "tensor": [[2.49, 0, 0.05], [0, 2.48, 0], [-0.1, 0, 2.51]]}, {"site": "Y", "mean": 4.72, "tensor": [[4.51, 0, -0.54], [0, 4.67, 0], [0.59, 0, 4.99]]}, {"site": "Mo", "mean": 6.51, "tensor": [[6.74, 0, 0.82], [0, 6.03, 0], [0.31, 0, 6.75]]}, {"site": "O1", "mean": -2.78, "tensor": [[-3.31, 0, -1.49], [0, -1.64, 0], [-1.44, 0, -3.4]]}, {"site": "O2", "mean": -2.66, "tensor": [[-2.4, 0.99, 0.65], [0.95, -3.1, -1.0], [0.54, -0.96, -2.49]]}], "infrared_active_frequencies_cm-1": [86, 136, 171, 182, 192, 232, 238, 260, 301, 331, 336, 348, 502, 523, 535], "permittivity_that_each_adds": [12.4, 2.42, 0.48, 0.66, 4.74, 0.01, 2.41, 0.71, 0.61, 0.75, 0.58, 1.03, 0.89, 0.61, 0.86], "other_optical_frequencies_cm-1": [84, 119, 132, 148, 149, 257, 359, 363, 404, 556, 573, 789], "highest_polar_longitudinal_frequency_cm-1": 759}, "ground_state": {"method": "r²SCAN+U", "program": "dft", "energy_above_hull_meV_per_atom": 0, "magnetic_order": "antiferromagnetic"}, "notes_on_the_results": {"notes": ["Of the 29.2 that the ions add to the mean permittivity, 12.4 comes from the vibration at 86 cm⁻¹ (kinetic energy 58% O and 38% Sr), 4.74 from that at 192 cm⁻¹ (52% Y and 40% O) and 2.42 from that at 136 cm⁻¹ (61% Sr, 19% O and 12% Mo). The polar vibrations' mean frequency, weighted by what each adds and taken over inverse squares, is 118 cm⁻¹.", "The lowest optical vibration's kinetic energy is 54% O and 46% Sr, and the highest one's 100% O.", "Where the gap without exact exchange is narrow or closed, as it is here, HSE06's electronic permittivity can be far off.", "The structure's symmetry forbids piezoelectricity.", "For comparison, the crystal was relaxed again and calculated wholly in PBEsol, with a U of 4.38 eV on Mo. Its volume there is 1.6% smaller. Its gap on the k-mesh is then 1.11 eV. That gives a mean electronic permittivity of 4.98 and a static one of 36.5, with the lowest vibration at 79 cm⁻¹. That relaxation, and any run in PBEsol with phonons or Berry phases, count in this record's times, but not in its values."]}, "run_times": {"this_property": ["r²SCAN+U finite-difference Γ-point phonons with their ground state (20 atoms, 90 k-points, spin-polarised): 39 min on 16 vCPUs (Intel Xeon).", "r²SCAN+U single point with Berry-phase polarisation, 31 runs (20 atoms, 245 k-points, spin-polarised): 45 s to 4.6 min each on 16 vCPUs, summing to 51 min.", "HSE06 single point (20 atoms, 36 k-points, spin-polarised): 8.6 min on 16 vCPUs (Intel Xeon).", "HSE06 DFPT permittivity and Born charges with their ground state (20 atoms, 36 k-points, further k-points of its own for the field's response, spin-polarised): 8.3 min on 32 vCPUs (AMD EPYC).", "PBEsol+U single point, 4 runs (20 atoms, spin-polarised): from 11 s (24 k-points, light settings) to 18 s (36 k-points) on 4 vCPUs (AMD EPYC), summing to 58 s.", "PBEsol+U single point (20 atoms, 150 k-points, spin-polarised): 23 s on 16 vCPUs (AMD EPYC).", "PBEsol+U search for the lowest filling of the orbitals, 2 runs (20 atoms, 8 k-points, spin-polarised, light settings): 10 to 39 s each on 4 vCPUs (AMD EPYC).", "PBEsol+U relaxation (20 atoms, 36 k-points, spin-polarised, 9 steps): 24 s on 16 vCPUs (AMD EPYC).", "PBEsol+U single point with band energies, 2 runs (20 atoms, 150 k-points, spin-polarised): 36 s (bands at 53 k-points) and 45 s (bands at 131 k-points) on 16 vCPUs (AMD EPYC).", "PBEsol+U DFPT Γ-point phonons, permittivity and Born charges with their ground state (20 atoms, 90 k-points, further k-points of its own for the field's response, spin-polarised): 6.8 min on 16 vCPUs (Intel Xeon).", "PBEsol+U DFPT Γ-point phonons with their ground state (20 atoms, 336 k-points, spin-polarised): 19 min on 16 vCPUs (Intel Xeon).", "Together these used 38 vCPU-hours."]}}